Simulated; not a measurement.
{"formula": "AgAuTe4", "space_group": "P2/c", "property": "the optical frequencies, with the atoms that move in each", "method": {"name": "lattice dynamics at Γ, starting from the crystal as relaxed in B3LYP", "program": "our DFT code", "run_in": "B3LYP", "as_run": ["Our DFT code calculated the vibrations at Γ by perturbation theory in B3LYP, for the relaxed crystal. The force constants come from a coarser k-mesh than usual, and are corrected by the change that r²SCAN shows between the two."], "in_general": "The harmonic frequencies at the zone centre of the primitive cell are calculated in the ground state's own method and magnetic order, for a metal or an insulator. They leave out the longitudinal shift, anharmonicity and the rest of the zone, so they can't show that a crystal is stable. Against 15 or more crystals' measurements, r²SCAN's and HSE06's highest frequency was typically 2 or 3% off, more if soft. Our DFT code gives the force constants, or VASP the forces on displaced atoms, from which our own scripts take them. The scripts impose the crystal's symmetry and the acoustic sum rule, and find the modes."}, "notes": ["Our DFT code calculated the vibrations at Γ by perturbation theory in B3LYP, for the relaxed crystal. The force constants come from a coarser k-mesh than usual, and are corrected by the change that r²SCAN shows between the two."], "values": {"lowest_optical_vibration_at_Γ_in_cm⁻¹": 35, "highest_vibration_at_Γ_without_the_longitudinal_shift_in_cm⁻¹": 172}, "structure": {"cell": {"a": 9.222, "b": 5.047, "c": 10.322, "beta": 123.68}, "sites": [["Ag", "2e", 0, 0.04, 0.25], ["Au", "2b", 0.5, 0.5, 0], ["Te", "4g", 0.2103, 0.4419, 0.2069], ["Te", "4g", 0.3048, 0.1401, 0.0383]], "relaxed_in": "B3LYP", "starting_structure": "a measured one from the Crystallography Open Database"}, "notes_on_the_results": {"notes": ["Optical vibrations at Γ in cm⁻¹, each with the element that has the largest share of its kinetic energy: 35 (83% Ag), 37 (84% Te), 41 (37% Ag), 42 (76% Ag), 45 (89% Ag), 46 (35% Te), 48 (54% Te), 55 (100% Te), 56 (65% Te), 58 (71% Te), 67 (56% Te), 67 (37% Ag), 73 (66% Au), 74 (91% Te), 76 (85% Te), 88 (85% Te), 93 (56% Te), 95 (99% Te), 106 (78% Te), 108 (98% Te), 117 (99% Te), 119 (84% Te), 119 (48% Te), 123 (100% Te), 132 (87% Te), 149 (54% Te), 155 (56% Te), 159 (52% Te), 162 (100% Te), 165 (50% Te), 168 (100% Te), 169 (89% Te), 172 (93% Te). In a polar crystal these are the transverse frequencies.", "Each element's frequency in cm⁻¹, if one of its atoms moved in every primitive cell, all in step, with the other atoms held, as a root mean square over sites and directions: Ag 65, Au 105 and Te 110. The root mean square of all the frequencies at Γ, with the three acoustic ones as zero, is 103 cm⁻¹."]}, "run_times": {"this_calculation": ["Our DFT code, B3LYP DFPT Γ-point phonons with their ground state (12 atoms, 12 k-points): 23 min on 16 vCPUs (AMD EPYC).", "Our DFT code, r²SCAN DFPT Γ-point phonons with their ground state, 2 runs (12 atoms): 16 s (12 k-points) and 1.8 min (96 k-points) on 16 vCPUs.", "Together these used 6.6 vCPU-hours."]}}